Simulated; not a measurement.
{"material": "amorphous Hf₀.₉La₀.₁O₁.₆₇N₀.₁₉ on 3C-SiC", "family": "amorphous insulators on silicon, germanium and other cubic channels", "design": {"channel": "3C-SiC", "host": "Hf", "guest": "La", "share": 0.1, "nitrogen": 0.1}, "what": "one cell of amorphous Hf₀.₉La₀.₁O₁.₆₇N₀.₁₉", "formula": "Hf32La3N7O58", "method": "Quenched from the melt with the learned potential PET-MAD, which also gave the vibrations, and relaxed with its cell in r²SCAN (our DFT code). The gap with vibrations is from one snapshot, so its difference from the gap at rest is noisy. A gap is at Γ. It passes over one filled level for every 20 anions, and up to as many empty ones that are spread over fewer than ten atoms. The optical permittivity is from r²SCAN in VASP.", "check_against_measurements": {"summary": "This method failed its check, against internal photoemission from one group on 12 channels and photoemission from seven groups on silicon. Between channels, a change in the insulator's conduction edge over the channel's valence edge was 0.68 eV off (root mean square), where 0.5 was allowed and predicting no change gives 0.70. A change of insulator was 0.69 eV off for electrons, against 0.64, and 0.87 for holes, against 0.92. Without silica, both were about twice as far off as predicting no change. Against internal photoemission, the conduction edges of insulators other than silica lay 0.5 eV too low on silicon, on average, and 0.5 eV too high on germanium. Barriers for holes were 0.7 eV too high on average, and Al₂O₃'s and HfO₂'s on silicon 0.9 to 2.3 eV too high. Nine of the alloy channels weren't compared, SiGe among them. The channel's gap, which the barrier for electrons subtracts, is unchecked, as are the density, the permittivity and the bonds.", "properties": {}}, "caveats": ["By our own rule, a cell is partly crystallised if its cations' strongest Bragg peak is over half a perfect crystal's. Glassy ones have 0.15 to 0.4 of it, and some lie between.", "The hybrid's gaps of these glasses can miss those of real films by about 2 eV either way. Silica's is 9.9 eV against a measured 8.9 (Afanas'ev and Stesmans, 2000)."], "quench_ps": 13.8, "partly_crystallised": false, "density_g_cm3": 8.867, "optical_permittivity_zz": 4.544, "gap_ev": {"r2scan": 3.753, "hse06": 4.704, "dielectric_dependent_pbe0": 5.202, "dielectric_dependent_pbe0_with_vibrations": 5.084}, "cations": {"Hf": {"anions_around": 6.156, "median_bond_angstrom": 2.107}, "La": {"anions_around": 7.667, "median_bond_angstrom": 2.526}}, "largest_force_left_ev_angstrom": 0.045, "structure_from_learned_potential": {"lattice_angstrom": [[11.05, 0.0, 0.0], [0.0, 11.05, 0.0], [0.0, 0.0, 11.05]], "sites_fractional": [["Hf", 0.7644, 0.3255, 0.1568], ["Hf", 0.482, 0.4685, 0.1301], ["Hf", 0.9522, 0.4367, 0.4076], ["Hf", 0.3124, 0.7316, 0.0764], ["Hf", 0.9224, 0.6374, 0.1876], ["O", 0.8062, 0.5152, 0.2638], ["O", 0.8963, 0.8784, 0.6429], ["Hf", 0.8142, 0.8051, 0.7971], ["O", 0.5163, 0.5527, 0.2934], ["O", 0.1913, 0.8121, 0.6314], ["O", 0.2942, 0.4906, 0.4578], ["O", 0.7443, 0.0147, 0.3972], ["O", 0.9178, 0.777, 0.3091], ["Hf", 0.446, 0.2226, 0.2604], ["O", 0.8275, 0.3213, 0.9609], ["O", 0.2455, 0.1596, 0.2822], ["O", 0.1876, 0.3917, 0.0253], ["O", 0.6486, 0.9482, 0.0879], ["Hf", 0.0138, 0.3887, 0.996], ["O", 0.3533, 0.8097, 0.251], ["La", 0.4045, 0.3386, 0.5956], ["O", 0.7142, 0.7366, 0.6633], ["Hf", 0.1497, 0.1478, 0.4552], ["N", 0.5941, 0.3371, 0.249], ["Hf", 0.0757, 0.6831, 0.9057], ["O", 0.4569, 0.034, 0.2545], ["Hf", 0.0671, 0.9289, 0.6927], ["Hf", 0.5762, 0.0518, 0.4631], ["O", 0.5946, 0.4204, 0.5417], ["O", 0.2539, 0.9911, 0.4516], ["O", 0.6966, 0.1284, 0.588], ["O", 0.8202, 0.7517, 0.0878], ["O", 0.7795, 0.1537, 0.1173], ["O", 0.0383, 0.1779, 0.0202], ["N", 0.2912, 0.6411, 0.9171], ["Hf", 0.1103, 0.9808, 0.9889], ["Hf", 0.6787, 0.404, 0.8709], ["O", 0.1295, 0.5942, 0.7523], ["O", 0.4533, 0.8299, 0.9946], ["O", 0.0966, 0.0039, 0.1861], ["Hf", 0.1024, 0.2066, 0.7399], ["O", 0.8273, 0.536, 0.5117], ["O", 0.6586, 0.7558, 0.8916], ["O", 0.79, 0.4469, 0.7343], ["O", 0.0119, 0.8479, 0.8507], ["Hf", 0.4883, 0.7232, 0.3575], ["Hf", 0.4281, 0.2386, 0.9058], ["Hf", 0.2225, 0.4741, 0.2972], ["O", 0.3373, 0.5121, 0.6947], ["O", 0.2109, 0.2468, 0.5865], ["Hf", 0.6793, 0.5609, 0.6324], ["O", 0.1134, 0.3288, 0.3526], ["N", 0.9807, 0.1291, 0.3557], ["Hf", 0.8575, 0.1258, 0.9393], ["N", 0.0633, 0.3825, 0.8122], ["O", 0.0655, 0.5348, 0.5389], ["O", 0.0547, 0.5535, 0.2955], ["O", 0.5114, 0.6343, 0.0571], ["O", 0.6231, 0.6418, 0.4692], ["Hf", 0.477, 0.688, 0.8587], ["Hf", 0.9704, 0.4925, 0.6938], ["O", 0.0356, 0.0842, 0.5889], ["N", 0.9966, 0.5711, 0.0271], ["O", 0.9114, 0.6474, 0.7926], ["O", 0.4809, 0.033, 0.6279], ["O", 0.4358, 0.793, 0.7243], ["Hf", 0.6575, 0.4663, 0.3779], ["Hf", 0.4807, 0.0029, 0.0567], ["Hf", 0.3666, 0.8789, 0.5854], ["O", 0.4651, 0.1906, 0.0766], ["O", 0.3056, 0.5837, 0.1775], ["O", 0.9519, 0.3418, 0.1755], ["O", 0.4227, 0.4154, 0.9553], ["O", 0.7467, 0.0016, 0.8357], ["N", 0.1554, 0.0428, 0.8145], ["O", 0.1431, 0.799, 0.0428], ["O", 0.292, 0.2814, 0.7988], ["O", 0.2927, 0.9896, 0.0714], ["O", 0.4727, 0.1986, 0.439], ["Hf", 0.6436, 0.7687, 0.0784], ["Hf", 0.2704, 0.9745, 0.2575], ["Hf", 0.0691, 0.1971, 0.2083], ["La", 0.8522, 0.9613, 0.2085], ["O", 0.3476, 0.365, 0.2197], ["O", 0.9264, 0.9766, 0.0112], ["O", 0.8013, 0.3125, 0.381], ["O", 0.3525, 0.7196, 0.4937], ["N", 0.5836, 0.2608, 0.8057], ["O", 0.929, 0.1657, 0.7839], ["Hf", 0.2502, 0.4614, 0.8626], ["Hf", 0.8626, 0.174, 0.4921], ["O", 0.4791, 0.0578, 0.8809], ["Hf", 0.2294, 0.6123, 0.5889], ["O", 0.5179, 0.8791, 0.4652], ["Hf", 0.6118, 0.0844, 0.7501], ["La", 0.7835, 0.7958, 0.468], ["O", 0.6549, 0.4392, 0.0487], ["O", 0.6326, 0.7789, 0.2645], ["O", 0.5785, 0.5432, 0.7898], ["O", 0.9542, 0.3208, 0.5615]]}, "structure_after_r2scan": {"lattice_angstrom": [[10.636, 0.02, -0.163], [0.02, 11.346, -0.065], [-0.163, -0.065, 11.105]], "sites_fractional": [["Hf", 0.7652, 0.324, 0.1579], ["Hf", 0.4825, 0.4686, 0.1294], ["Hf", 0.96, 0.4323, 0.4135], ["Hf", 0.3153, 0.7239, 0.0816], ["Hf", 0.9275, 0.6357, 0.1971], ["O", 0.8127, 0.5189, 0.2782], ["O", 0.8847, 0.8845, 0.6427], ["Hf", 0.8082, 0.8124, 0.7963], ["O", 0.5231, 0.5519, 0.2893], ["O", 0.1845, 0.8184, 0.6254], ["O", 0.3079, 0.4882, 0.4634], ["O", 0.7434, 0.0115, 0.396], ["O", 0.9247, 0.7748, 0.3142], ["Hf", 0.4464, 0.2236, 0.2571], ["O", 0.8217, 0.3197, 0.9632], ["O", 0.2464, 0.158, 0.2808], ["O", 0.1956, 0.3904, 0.0184], ["O", 0.6541, 0.9436, 0.0926], ["Hf", 0.0133, 0.3938, 0.9952], ["O", 0.3539, 0.8144, 0.2478], ["La", 0.4113, 0.3327, 0.6006], ["O", 0.7042, 0.7393, 0.6642], ["Hf", 0.1527, 0.1429, 0.4533], ["N", 0.5933, 0.3402, 0.2479], ["Hf", 0.0753, 0.6846, 0.9079], ["O", 0.4666, 0.0364, 0.2612], ["Hf", 0.0623, 0.9335, 0.6912], ["Hf", 0.5664, 0.0442, 0.45], ["O", 0.5936, 0.4268, 0.5451], ["O", 0.2566, 0.988, 0.4447], ["O", 0.6902, 0.1315, 0.5796], ["O", 0.8275, 0.7496, 0.0917], ["O", 0.7833, 0.1559, 0.1187], ["O", 0.0375, 0.1792, 0.0193], ["N", 0.2872, 0.6361, 0.9212], ["Hf", 0.1105, 0.9802, 0.9831], ["Hf", 0.666, 0.4063, 0.8749], ["O", 0.1286, 0.598, 0.7512], ["O", 0.4482, 0.8302, 0.9977], ["O", 0.0927, 0.0047, 0.1829], ["Hf", 0.0929, 0.2136, 0.7336], ["O", 0.834, 0.5301, 0.5296], ["O", 0.6558, 0.7607, 0.8948], ["O", 0.7858, 0.451, 0.747], ["O", 0.016, 0.8496, 0.8475], ["Hf", 0.4853, 0.7157, 0.3556], ["Hf", 0.425, 0.2339, 0.906], ["Hf", 0.2306, 0.4712, 0.3041], ["O", 0.3417, 0.507, 0.6984], ["O", 0.2145, 0.2386, 0.5861], ["Hf", 0.677, 0.5651, 0.6388], ["O", 0.1192, 0.3281, 0.3555], ["N", 0.978, 0.1322, 0.3497], ["Hf", 0.8564, 0.1313, 0.9395], ["N", 0.0593, 0.388, 0.8109], ["O", 0.0742, 0.5247, 0.543], ["O", 0.0613, 0.5515, 0.3058], ["O", 0.5094, 0.6356, 0.0595], ["O", 0.6238, 0.6384, 0.4703], ["Hf", 0.4734, 0.69, 0.8594], ["Hf", 0.9657, 0.5009, 0.6952], ["O", 0.0289, 0.083, 0.5816], ["N", 0.0027, 0.5713, 0.0305], ["O", 0.9063, 0.6542, 0.793], ["O", 0.4767, 0.0242, 0.6199], ["O", 0.4235, 0.7804, 0.719], ["Hf", 0.6604, 0.4643, 0.3827], ["Hf", 0.4842, 0.0034, 0.049], ["Hf", 0.3637, 0.8727, 0.5788], ["O", 0.4705, 0.1855, 0.0762], ["O", 0.3076, 0.5855, 0.1894], ["O", 0.9575, 0.3482, 0.1746], ["O", 0.44, 0.409, 0.9493], ["O", 0.7421, 0.0018, 0.8306], ["N", 0.1467, 0.0503, 0.8129], ["O", 0.1474, 0.8028, 0.0416], ["O", 0.2851, 0.281, 0.7983], ["O", 0.2937, 0.0011, 0.0706], ["O", 0.4711, 0.2001, 0.4361], ["Hf", 0.6454, 0.7684, 0.0823], ["Hf", 0.2722, 0.9754, 0.2539], ["Hf", 0.0672, 0.1987, 0.2066], ["La", 0.8612, 0.96, 0.2089], ["O", 0.3443, 0.3631, 0.2124], ["O", 0.9223, 0.9795, 0.0052], ["O", 0.8027, 0.3159, 0.3815], ["O", 0.3454, 0.7165, 0.4858], ["N", 0.5781, 0.2593, 0.8], ["O", 0.9156, 0.1742, 0.7804], ["Hf", 0.2487, 0.4602, 0.8583], ["Hf", 0.8596, 0.1724, 0.4907], ["O", 0.4798, 0.0589, 0.8772], ["Hf", 0.236, 0.609, 0.592], ["O", 0.522, 0.87, 0.4622], ["Hf", 0.6103, 0.0877, 0.7395], ["La", 0.7786, 0.7957, 0.4669], ["O", 0.6618, 0.4472, 0.0552], ["O", 0.6343, 0.7733, 0.2664], ["O", 0.5752, 0.5496, 0.7938], ["O", 0.9613, 0.3115, 0.5635]]}, "run_times": ["r²SCAN and HSE06 on the channel's crystal in our DFT code (8 atoms): 9 s on 16 vCPUs (AMD EPYC).", "melt, quench and vibrations of the glass with PET-MAD, 6 runs (100 atoms): 1,601 to 2,308 s each on 4 vCPUs (AMD EPYC).", "r²SCAN relaxation of the glass in our DFT code, 6 runs (100 atoms): 247 to 992 s each on 16 vCPUs (Intel Xeon).", "levels of the glass in our DFT code, once with HSE06 and twice with dielectric-dependent PBE0, 6 runs (100 atoms): 444 to 2,434 s each on 16 vCPUs (AMD EPYC, Intel Xeon).", "melt and quench of the insulator on the channel with PET-MAD, 10 runs (229 atoms): 585 to 1,123 s each on 16 vCPUs (AMD EPYC, Intel Xeon).", "r²SCAN relaxation of the stack in our DFT code, 10 runs (229 atoms): 126 to 320 s each on 16 vCPUs (AMD EPYC, Intel Xeon)."]}